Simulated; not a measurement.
{"formula": "Sr3Ce2PuN6", "space_group": "C2/m", "property": "relaxed structure and formation energy", "method": {"name": "r²SCAN", "program": "dft", "known_error": "On compounds of Pa to Cm in our tests, with or without rVV10, it missed over 50 measured formation enthalpies by 0.07 to 0.08 eV per atom and 147 volumes by 2.2% on average."}, "notes": ["A learned potential took the relaxation's first steps, and DFT finished it. No distortion of lower symmetry was looked for, except any that an order of spins or orbitals brings, so the crystal may be unstable against one.", "The values with spin–orbit coupling rest on a further run, with no atom moved and the spins started along c. All the others leave it out. With Pa to Cm we haven't tested the coupling's effect on the formation energy against measurement, and it can differ much between functionals and between programs.", "The hull is built from a list of measured and predicted phases of these elements, in the same method. Most of those were relaxed by a learned potential and then loosely by DFT, which in a few left the potential's cell as it was.", "In our tests the cohesive energies of Th to Cm missed by up to 1 eV per atom.", "The density takes Pu's mass number as 244.", "A label such as Sr1 counts that element's sites, in the structure's order.", "The formation energy is relative to fcc Sr (ferromagnetic in r²SCAN, unlike the real metal; the moments lower that metal by about 8 meV per Sr atom), fcc Ce, distorted δ-Pu (not its usual form, antiferromagnetic in r²SCAN, unlike the real metal) and N₂ molecules.", "Our list of phases has no other structure of this formula, so none was compared.", "A partly filled 5f shell has several states in r²SCAN, and a calculation can end in one that is up to 0.1 eV per atom above the lowest, with another gap and another ranking of the magnetic orders.", "The moments on plutonium are the spins alone, without the orbital moment, which opposes the spin and is usually as large or larger. The real moments on plutonium, and their order, may be quite different, or they may vanish.", "Plutonium has no stable isotope, so this crystal is radioactive.", "r²SCAN can choose the wrong magnetic order, or give one to a crystal that really has none."], "caution": "Some of these results are doubtful; see the notes after them.", "values": {"formation_energy_eV_per_atom": -1.368, "energy_above_hull_meV_per_atom": 7, "cohesive_energy_eV_per_atom": 5.14, "band_gap_eV": 0.73, "gap_is_direct": false, "least_direct_gap_eV": 0.74, "density_g_per_cm3": 7.11, "volume_Å3_per_atom": 16.94, "magnetic_order": "ferromagnetic", "kind_of_order_is_decided_in_this_method": false, "net_moment_μB_per_formula_unit": 4.0, "formation_energy_with_spin_orbit_eV_per_atom": -1.383, "band_gap_with_spin_orbit_eV": 0.63, "dimensions_of_bonding": 3, "is_polar": false, "nearest_neighbours_Å": {"Pu–N": 2.36, "Ce–N": 2.43, "Sr–N": 2.71}, "neighbours": {"Sr1": "6 N (4 at 2.72 and 2 at 2.78 Å) [SrN₆ octahedron, angles 83 to 97°]", "Sr2": "6 N (2 at 2.71, 2 at 2.72 and 2 at 2.74 Å) [SrN₆ octahedron, angles 82 to 98°]", "Ce": "6 N (4 at 2.43 and 2 at 2.46 Å), 3 Ce (2 at 3.60 and 1 at 3.65 Å), 3 Pu (1 at 3.61 and 2 at 3.62 Å) and 6 Sr (2 at 3.64 and 4 at 3.65 Å) [CeN₆ octahedron, angles 82 to 97°]", "Pu": "6 N (2 at 2.36 and 4 at 2.42 Å) and 6 Ce (2 at 3.61 and 4 at 3.62 Å) [PuN₆ octahedron, angles 84 to 96°]", "N1": "1 Pu at 2.36 Å, 2 Ce at 2.46 Å and 3 Sr (2 at 2.72 and 1 at 2.78 Å)", "N2": "1 Pu at 2.42 Å, 2 Ce at 2.43 Å and 3 Sr (1 at 2.71, 1 at 2.72 and 1 at 2.74 Å)"}, "shortest_distances_of_other_pairs_Å": {"Sr–Sr": 3.62, "Sr–Pu": 3.65}, "lowest_mixture_of_other_formulas": [{"formula": "SrCeN2", "space_group": "R-3m", "share_of_atoms": 0.667, "formation_energy_eV_per_atom": -1.399, "structure_is_from": "the Materials Project"}, {"formula": "SrPuN2", "space_group": "R-3m", "share_of_atoms": 0.333, "formation_energy_eV_per_atom": -1.328, "structure_is_by_analogy": true}], "energy_above_that_mixture_meV_per_atom": 7}, "structure": {"cell": {"a": 6.26, "b": 10.864, "c": 6.328, "beta": 109.08}, "sites": [["Sr", "2a", 0, 0, 0], ["Sr", "4g", 0, 0.3333, 0], ["Ce", "4h", 0, 0.1679, 0.5], ["Pu", "2d", 0, 0.5, 0.5], ["N", "4i", 0.2446, 0, 0.7035], ["N", "8j", 0.2346, 0.3348, 0.7075]], "relaxed_in": "r²SCAN", "before_relaxation": {"source": "a calculated one from the Alexandria database", "space_group": "C2/m", "cell": {"a": 6.281, "b": 10.88, "c": 6.342, "beta": 109.28}, "sites": [["Sr", "2a", 0, 0, 0], ["Sr", "4g", 0, 0.3342, 0], ["Ce", "4h", 0, 0.1667, 0.5], ["Pu", "2d", 0, 0.5, 0.5], ["N", "4i", 0.2452, 0, 0.7026], ["N", "8j", 0.2295, 0.3385, 0.7039]]}}, "notes_on_the_results": {"notes": ["Through its 6 N, each Sr shares edges with 6 Sr, 4 Ce and 2 Pu, and corners with 4 Ce and 2 Pu. Through its 6 N, Ce shares edges with 6 Sr, 3 Ce and 3 Pu, and corners with 6 Sr. Through its 6 N, Pu shares edges with 6 Sr and 6 Ce, and corners with 6 Sr.", "The magnetic order is undecided, since the lowest states are too close to rank with confidence.", "The gap depends on the order: in r²SCAN and on the same k-points, another state, with opposed spins and no net moment, has a gap that is 0.10 eV wider.", "The band gap is indirect, from the zone-boundary point k = (0, 1, 0) to a point near k = (0.12, 1, −0.15). At their nearest, the two edges' k-points lie 0.16 Å⁻¹ apart. Both edges of the gap belong to the majority spin. The least direct gap within one spin lies at a point near k = (0.06, 1, −0.05). r²SCAN puts the filled 5f levels of plutonium too high and the empty ones too low, so the real gap may be much wider than r²SCAN's. Here k is in the reciprocal axes of the conventional cell."]}, "run_times": {"relaxation_and_ground_state": ["The learned potential PET-OMat, first guess at the structure, which DFT may not use (12 atoms): 7 s on 4 vCPUs (Intel Xeon).", "r²SCAN single point, 3 runs (12 atoms, spin-polarised): from 46 s (96 k-points, light settings) to 74 s (60 k-points) on 4 vCPUs (Intel Xeon), summing to 2.8 min.", "r²SCAN single point, 8 runs (spin-polarised): from 26 s (12 atoms, 128 k-points, light settings) to 88 s (24 atoms, 96 k-points) on 16 vCPUs, summing to 7.4 min.", "r²SCAN relaxation (12 atoms, 96 k-points, spin-polarised, 10 steps): 2.5 min on 16 vCPUs (Intel Xeon).", "r²SCAN single point with band energies, 3 runs (12 atoms, 192 k-points, spin-polarised): from 48 s (bands at 33 k-points) to 71 s (bands at 187 k-points) on 16 vCPUs (Intel Xeon), summing to 3.0 min.", "r²SCAN single point with band energies (12 atoms, 4×4×4 k-mesh, bands at 18 k-points, spin-polarised): 65 s on 4 vCPUs (Intel Xeon).", "r²SCAN+SOC single point with band energies (12 atoms, 4×4×4 k-mesh, bands at 18 k-points): 3.1 min on 16 vCPUs (Intel Xeon).", "Together these used 4.5 vCPU-hours."]}}